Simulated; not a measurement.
{"reaction": "[SnF₃(OH)₃]²⁻ + HF ⇌ [SnF₄(OH)₂]²⁻ + H₂O", "what": "Exchange of hydroxide, oxide or water for HF, to give Sn(IV) with 4 × fluoride, at a net charge of −2", "ligand": {"name": "fluoride", "as_a_neutral_molecule": "HF", "SMILES_without_its_movable_protons,_and_with_its_donors_numbered": "[F-:1]"}, "about": "An equilibrium in water at 25 °C and infinite dilution, of the sort that decides what wet etches, cleans and polishes dissolve and keep in solution. A complex here has one central atom, and is given in its lowest form found, with whatever number of bound waters that has. Ions and ligands are crossed to fill series, so many of these species would really precipitate, polymerise or react further, or form too slowly to be seen, and none of that is considered.", "series": ["Exchange of hydroxide, oxide or water for HF, to give M(IV) with 4 × fluoride, at a net charge of −2", "Exchange of hydroxide, oxide or water for L, with a charge of 0, to give Sn(IV) with 4 × L, at a net charge of −2", "Exchange of hydroxide, oxide or water for HF, to give Sn(IV) with n × fluoride, at a net charge of −2", "Exchange of hydroxide, oxide or water for HF, to give Sn(IV) with 4 × fluoride, at a net charge of q"], "method": {"solvent": "There are two models of the water, both inside a continuum. The fuller one gives each solute 12 explicit outer waters, beyond any that are bound to its centre. The other has no outer waters. The continuum has no hydrogen bonds, and hydrates small or highly charged ions too weakly, so without outer waters a reaction that neutralises charge is often too favourable by many powers of ten.", "structures": "The learned potential OrbMol-v2, with a cheap continuum and corrections from DFT, searched the number of bound waters, the donors, the protons' places, the shape and the conformation. The lowest forms were then relaxed in B3LYP-D4 by PySCF, in C-PCM water with SMD's radii, with def2-SVP on H to F, def2-TZVP on heavier atoms (less the main groups' f functions), and diffuse functions on N, chalcogens and halogens. They were ranked by their free energy in ωB97M-V, the main method, less 8 kJ/mol for each bound water, which is our estimate of its gain from outer waters. The lowest was given outer waters, as were any close second and any likely form with one or two more bound waters, which may last only among outer ones. The lowest of those was then taken, by that method and the potential's vibrations, or by DFT's own where those were in doubt. It's used in every method. The model with no outer waters uses the form from which that cluster was begun, which needn't be its own lowest. Except under its clusters, a species is described below as it is with no outer waters.", "outer_waters": "The learned potential searched about 250 arrangements of the outer waters on that form, and B3LYP-D4 relaxed the whole of the likeliest cluster in which the solute keeps its protons and ligands. Its vibrations are from one-sided differences of DFT's forces, less the potential's estimate of their anharmonic error. A solute X has the chemical potential of X(H₂O)₁₂, less that of (H₂O)₁₂ at a twelfth of the liquid's concentration. One minimum so stands for the liquid's many arrangements. Bound waters may come off as it relaxes, which leaves more than 12 outer ones, and those further ones are subtracted at water's own chemical potential. The solute's conformation isn't searched again among the waters, so it may keep an inner hydrogen bond that they would really open. A free ligand, or an ion with only water's ligands, usually has the mean of two or three independent searches. Any CCSD(T) value with outer waters is ωB97M-V's, plus what CCSD(T) changes in the reaction without them, in which each proton is for this counted as H₃O⁺ less H₂O. There is none if a species has another form among the waters.", "free_energies": "All methods share the terms for nuclear motion: a rigid rotor with B3LYP-D4's unscaled harmonic vibrations, from differences of its forces, with Grimme's free-rotor entropy for modes under about 100 cm⁻¹. Small imaginary wavenumbers, which waters' nearly free turns often give, count as real. The terms include the spin's multiplicity and the symmetry number, which for a complex and its clusters is that of its donors on the nearest ideal polyhedron, halved if it's chiral and its ligand isn't. A linear complex has the whole molecule's, if that is larger. Other forms, conformers and orbital degeneracy aren't counted. Solutes are at 1 mol/L, and water is the pure liquid.", "energies": "Final energies are single points by PySCF, in the def2-TZVPD basis with density fitting, in SMD's continuum of water at 25 °C, with SMD18's radii for Br and I and at least 2 Å for each metal. Elements past Kr have def2's scalar-relativistic core potentials, and there is no other relativity, no spin–orbit coupling and no counterpoise correction. The second continuum is C-PCM, with 1.2 times the van der Waals radii (1.32 Å for H, and at least 2.4 Å for metals) and no surface tensions. The values in a vacuum are on the same structures. There most ions with two or more negative charges don't bind their last electrons, which only the basis holds in. CCSD(T) is a composite estimate of its basis limit in a vacuum, with ωB97M-V's solvation energy added: Hartree–Fock in quadruple zeta, MP2's correlation extrapolated from triple and quadruple zeta (both by PySCF), and Psi4's DLPNO-CCSD(T) less its local MP2 in triple zeta, with its normal cut-offs, but for a tight one on pairs and looser ones on triples. The bases are jun-cc-pV(n+d)Z for H, B to F and Al to Cl, cc-pwCVnZ for the d block, and aug-cc-pwCVnZ less its highest diffuse shell for the heavier p block, with core potentials from Cu on. The d block's outer cores and the heavier p block's d shells are correlated, and other cores are frozen. On 14 small reactions of ours, the local approximation was 0.014 eV (0.6% of their mean size) from canonical CCSD(T) on average, and at most 0.04 eV (3%), and bound every complex a little too weakly.", "water": "With outer waters, a water molecule's chemical potential is the step from (H₂O)₁₂ to (H₂O)₁₃, by the means of about 16 searches of each. Without them, it's that of one molecule in the continuum, at 55.34 mol/L.", "properties": "Charges, spins and Wiberg's bond orders are of ωB97M-V's orbitals in SMD, in intrinsic atomic orbitals that are built on the free atoms' Hartree–Fock orbitals. The frontier levels are that calculation's too, where the lowest empty one is often a diffuse state, and the dipole is about the centre of mass.", "tests": "Of 464 species that were searched again with twice the starts, 13 came out over 14 kJ/mol lower with outer waters, which is 2.5 powers of ten in a constant, and 13 as much higher. The largest fall was 25 kJ/mol. Of 925 searches of outer waters on ions that had several, 1 ended over 25 kJ/mol above their middle one, or the lower of two. Such a stray is left out, but wouldn't be noticed in a complex with a ligand, which nearly always has only one. In 189 reactions with no outer waters, ωB97M-V/def2-QZVPPD was 2.9 kJ/mol from the main method on average (4.2% of their free energies' mean size). In 189 reactions with no outer waters, ωB97M-V by Psi4 was 0.9 kJ/mol from the main method on average (1.3% of their free energies' mean size).", "runs": "The runs below include those on rival forms, whose warnings needn't apply to the forms that are used."}, "results": [{"model": "with 12 outer waters", "equation": "[SnF₃(OH)₃]²⁻ + HF ⇌ [SnF₄(OH)₂]²⁻ + H₂O", "known_error": "We found too few measured constants of this sort to check it. As a rough guide, this is the check of our binding constants. Against 553 binding constants that were measured, or follow from measured constants, ωB97M-V's values with 12 outer waters were 2.5 powers of ten off on average (50% of their mean size), with a mean error of +1.8.", "scatter": "Independent searches of one solute's outer waters scatter by about 6 kJ/mol, which here is a standard deviation of about 1.5 in the value.", "log₁₀ K of exchange": {"ωB97M-V": 5.7, "PBE0-D3(BJ)": 5.2, "r²SCAN-D4": 4.6, "CCSD(T)": 5.5}, "agreement": "The 4 methods agree in sign, and span 1.1, or 19% of ωB97M-V's value. They share the structures and the model of the water, whose errors aren't in that spread."}, {"model": "with no outer waters", "equation": "[SnF₃(OH)₃]²⁻ + HF ⇌ [SnF₄(OH)₂]²⁻ + H₂O", "known_error": "We found too few measured constants of this sort to check it. As a rough guide, this is the check of our binding constants. Against 553 binding constants that were measured, or follow from measured constants, ωB97M-V's values with no outer waters were 9.3 powers of ten off on average (185% of their mean size), with a mean error of +9.3.", "log₁₀ K of exchange": {"ωB97M-V": 9.4, "PBE0-D3(BJ)": 9.3, "r²SCAN-D4": 9.7, "LC-ωPBE-D3(BJ)": 9.8, "CCSD(T)": 9.1}, "agreement": "The 5 methods agree in sign, and span 0.7, or 7% of ωB97M-V's value. They share the structures and the model of the water, whose errors aren't in that spread.", "in_another_continuum": {"ωB97M-V in C-PCM": 10.0}}], "free_energy's_parts_kJ_per_mol": {"ωB97M-V energy in a vacuum": -69.5, "ωB97M-V SMD solvation": 5.6, "B3LYP-D4 nuclear motion, with spin and symmetry": 10.4, "total with no outer waters": -53.5, "ωB97M-V change to the model with outer waters": 20.7, "total with 12 outer waters": -32.7}, "species": [{"species": "[SnF₃(OH)₃]²⁻", "spin": "singlet", "coordination_number": 6, "shape": "octahedral", "opposite_each_other": ["F and F", "F and OH", "OH and OH"], "bonds_to_the_centre": [{"donor": "F", "B3LYP-D4_lengths_Å": [2.049, 2.053, 2.057], "ωB97M-V_bond_orders": [0.41, 0.41, 0.41]}, {"donor": "OH", "B3LYP-D4_lengths_Å": [2.048, 2.055, 2.057], "ωB97M-V_bond_orders": [0.56, 0.55, 0.54]}], "ωB97M-V_charges_e": {"Sn": 2.01, "F, on average": -0.72, "OH, on average": -0.62}, "most_positive_proton": {"on": "O", "ωB97M-V_charge_e": 0.38, "B3LYP-D4_bond_length_Å": 0.969}, "ωB97M-V_levels_eV": {"highest filled": -10.301, "lowest empty": 0.572}, "ωB97M-V_dipole_D": 2.5, "ωB97M-V_SMD_solvation_energy_kJ_per_mol": -883.0, "CCSD_T1_diagnostic": 0.0152, "B3LYP-D4_zero_point_energy_kJ_per_mol": 113.2, "symmetry_number": 2, "searched": {"relaxations by the learned potential": 352, "constitutions ranked by DFT": 5, "forms that DFT began to relax": 9}, "its_clusters_with_outer_waters": [{"hydrogen_bonds_given_to_the_outer_waters": 3, "hydrogen_bonds_taken_from_them": 8, "ωB97M-V_charge_on_them_e": -0.44, "B3LYP-D4_bonds_to_the_centre_Å": {"F": [2.051, 2.059, 2.086], "OH": [2.035, 2.039, 2.043]}, "ωB97M-V_chemical_potential_less_that_with_no_outer_waters_kJ_per_mol": -22.5}]}, {"species": "HF", "spin": "singlet", "most_positive_proton": {"on": "F", "ωB97M-V_charge_e": 0.511, "B3LYP-D4_bond_length_Å": 0.936}, "ωB97M-V_most_negative_donor's_charge_e": -0.51, "ωB97M-V_levels_eV": {"highest filled": -14.327, "lowest empty": 2.126}, "ωB97M-V_dipole_D": 2.17, "ωB97M-V_SMD_solvation_energy_kJ_per_mol": -17.9, "CCSD_T1_diagnostic": 0.01, "B3LYP-D4_zero_point_energy_kJ_per_mol": 23.4, "symmetry_number": 1, "searched": {"relaxations by the learned potential": 88, "constitutions ranked by DFT": 1, "forms that DFT began to relax": 1}, "its_clusters_with_outer_waters": [{"hydrogen_bonds_given_to_the_outer_waters": 1, "hydrogen_bonds_taken_from_them": 2, "ωB97M-V_charge_on_them_e": 0.17, "ωB97M-V_chemical_potential_less_that_with_no_outer_waters_kJ_per_mol": -12.1}, {"hydrogen_bonds_given_to_the_outer_waters": 1, "hydrogen_bonds_taken_from_them": 1, "ωB97M-V_charge_on_them_e": 0.16, "ωB97M-V_chemical_potential_less_that_with_no_outer_waters_kJ_per_mol": -9.1}, {"hydrogen_bonds_given_to_the_outer_waters": 1, "hydrogen_bonds_taken_from_them": 2, "ωB97M-V_charge_on_them_e": 0.17, "ωB97M-V_chemical_potential_less_that_with_no_outer_waters_kJ_per_mol": -8.6}]}, {"species": "[SnF₄(OH)₂]²⁻", "spin": "singlet", "coordination_number": 6, "shape": "octahedral", "opposite_each_other": ["F and F", "F and OH", "F and OH"], "bonds_to_the_centre": [{"donor": "F", "B3LYP-D4_lengths_Å": [2.032, 2.033, 2.034, 2.039], "ωB97M-V_bond_orders": [0.44, 0.43, 0.43, 0.42]}, {"donor": "OH", "B3LYP-D4_lengths_Å": [2.041, 2.046], "ωB97M-V_bond_orders": [0.56, 0.56]}], "ωB97M-V_charges_e": {"Sn": 2.06, "F, on average": -0.71, "OH, on average": -0.61}, "most_positive_proton": {"on": "O", "ωB97M-V_charge_e": 0.384, "B3LYP-D4_bond_length_Å": 0.969}, "ωB97M-V_levels_eV": {"highest filled": -10.631, "lowest empty": 0.562}, "ωB97M-V_dipole_D": 2.4, "ωB97M-V_SMD_solvation_energy_kJ_per_mol": -864.5, "CCSD_T1_diagnostic": 0.015, "B3LYP-D4_zero_point_energy_kJ_per_mol": 84.4, "symmetry_number": 2, "searched": {"relaxations by the learned potential": 352, "constitutions ranked by DFT": 4, "forms that DFT began to relax": 9}, "B3LYP-D4_harmonic_wavenumbers_cm⁻¹": "118 132 142 147 187 195 206 212 227 228 230 414 420 474 489 518 535 817 820 3796 3798", "B3LYP-D4_atoms_Å": "Sn 0.000 0.000 0.000; F 1.492 1.210 -0.664; F -0.665 -0.192 -1.912; F -1.609 -1.078 0.637; F -1.177 1.653 0.110; O 0.670 0.271 1.909; O 1.141 -1.680 -0.250; H 0.062 -0.152 2.534; H 1.018 -2.026 -1.148", "its_clusters_with_outer_waters": [{"hydrogen_bonds_given_to_the_outer_waters": 2, "hydrogen_bonds_taken_from_them": 9, "ωB97M-V_charge_on_them_e": -0.45, "B3LYP-D4_bonds_to_the_centre_Å": {"F": [2.027, 2.034, 2.048, 2.061], "OH": [2.023, 2.027]}, "ωB97M-V_chemical_potential_less_that_with_no_outer_waters_kJ_per_mol": -20.8}], "the_first_cluster's_B3LYP-D4_atoms_Å": "Sn 0.000 0.000 0.000; F 1.694 0.804 -0.825; F -0.844 0.081 -1.879; F -1.816 -0.555 0.728; F -0.659 1.913 0.120; O 0.899 0.061 1.816; O 0.587 -1.897 -0.389; H 0.335 -0.269 2.561; H 0.212 -2.241 -1.223; O -2.577 0.766 3.010; H -2.057 1.600 2.941; H -2.417 0.321 2.150; O 5.292 2.129 0.461; H 5.562 2.104 1.391; H 4.944 1.219 0.272; O -1.020 3.067 2.523; H -0.983 2.754 1.592; H -0.081 2.963 2.800; O 2.704 3.178 0.238; H 3.648 2.910 0.325; H 2.283 2.401 -0.183; O -0.755 -3.424 3.180; H -0.650 -4.086 3.880; H 0.066 -3.501 2.624; O 1.437 -3.507 1.575; H 1.094 -2.974 0.808; H 2.121 -2.916 1.954; O -0.503 -0.803 4.013; H -0.674 -1.744 3.772; H -1.328 -0.312 3.794; O 4.133 -0.273 -0.155; H 3.900 -0.699 0.702; H 3.273 0.073 -0.476; O -0.653 -2.385 -2.980; H -1.501 -2.848 -2.904; H -0.855 -1.453 -2.752; O 1.721 2.470 2.783; H 2.089 2.865 1.961; H 1.452 1.567 2.476; O 3.130 -1.335 2.207; H 3.520 -1.065 3.052; H 2.308 -0.775 2.096; O -1.997 2.267 -2.997; H -1.580 1.476 -2.593; H -2.254 1.979 -3.886"}], "run_times": ["a search by a learned potential (OrbMol-v2, with a cheap continuum), with single points by B3LYP-D4 in C-PCM water in PySCF, 4 runs (2 to 10 atoms): 18 to 70 s each on 8 vCPUs (AMD EPYC).", "relaxation of the likeliest forms by B3LYP-D4 in C-PCM water, in PySCF, 4 runs (2 to 10 atoms): 16 to 287 s each on 4 vCPUs (AMD EPYC).", "a search by a learned potential (OrbMol-v2, with a cheap continuum), with single points and forces by B3LYP-D4 in C-PCM water in PySCF, 2 runs (9 to 10 atoms): 57 to 126 s each on 8 vCPUs (AMD EPYC, Intel Xeon).", "vibrations by B3LYP-D4 in C-PCM water, in PySCF, 4 runs (2 to 10 atoms): 5 to 205 s each on 4 vCPUs (AMD EPYC).", "def2-TZVPD single points in PySCF, in four functionals in SMD water, and in ωB97M-V also in C-PCM and a vacuum, 10 runs (2 to 10 atoms): 9 to 235 s each on 4 vCPUs (AMD EPYC, Intel Xeon).", "a search of outer waters by a learned potential (OrbMol-v2, with a cheap continuum), 5 runs (38 to 46 atoms): 372 to 795 s each on 32 vCPUs (AMD EPYC, Intel Xeon).", "relaxation with outer waters by B3LYP-D4 in C-PCM water, in PySCF, 5 runs (38 to 46 atoms): 313 to 941 s each on 16 vCPUs (AMD EPYC, Intel Xeon).", "vibrations with outer waters by B3LYP-D4 in C-PCM water, in PySCF, 7 runs (38 to 46 atoms): 856 to 1,595 s each on 32 vCPUs (AMD EPYC, Intel Xeon).", "def2-TZVPD single points in PySCF, in three functionals in SMD water, 2 runs (45 to 46 atoms): 873 to 1,088 s each on 16 vCPUs (Intel Xeon).", "def2-TZVPD single points in PySCF, in three functionals in SMD water, 3 runs (38 atoms): 551 to 857 s each on 8 vCPUs (AMD EPYC, Intel Xeon)."]}